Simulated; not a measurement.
{"formula": "PdH2S4O14", "space_group": "P2_1/c", "property": "infrared spectrum", "method": {"name": "r²SCAN+rVV10, from the harmonic vibrations at Γ and the Born charges, with those charges from Berry phases, and with the electronic permittivity in HSE06", "program": "dft", "known_error": "In our tests of r²SCAN on 200 measured infrared and Raman lines of 41 crystals, half of the frequencies were within 1.6% and nine in ten within 7%, soft ones worst, but no intensity was compared with a measurement; none of those tests was on a magnet."}, "notes": ["In our tests HSE06's electronic permittivity was 5% below the measured one in MnO, and 7 to 25% below PBEsol+U's in four oxides.", "By symmetry, the optical modes are 30Ag + 30Bg, seen in Raman spectra alone; and 32Au + 31Bu, seen in infrared spectra alone.", "Only a few kinds of bond are examined in naming a mode's motion, so it may also stretch others.", "The lines are at their harmonic, transverse frequencies. Stability away from Γ wasn't calculated. Intensities are areas, averaged over directions and for a mole of the formula as it's written. A relative one has the largest as 100, and is null where symmetry forbids the line. Brackets give the direction of the field that is absorbed. Only the main shares of the kinetic energy are given.", "The remaining notes are on the crystal's structure and ground state.", "Without a U, the gap in r²SCAN+rVV10 of a compound with moments on an open d shell can be several times too narrow.", "r²SCAN+rVV10 can choose the wrong magnetic order, or give one to a crystal that really has none."], "caution": "Some of these results are doubtful; see the notes after them.", "values": {"infrared_active_lines": 63, "strongest_line_cm-1": 2958, "its_intensity_km_per_mol": 8687, "total_intensity_km_per_mol": 21947, "highest_polar_longitudinal_frequency_cm-1": 3072, "lines": [{"frequency_cm-1": 55, "symmetry": "Au (∥ b)", "relative_intensity": 0, "raman_active": false, "kinetic_energy": "O 48%, Pd 35%, S 17%"}, {"frequency_cm-1": 57, "symmetry": "Ag", "relative_intensity": null, "raman_active": true, "kinetic_energy": "O 73%, S 27%", "motion": "turns HS₂O₇ groups"}, {"frequency_cm-1": 57, "symmetry": "Bg", "relative_intensity": null, "raman_active": true, "kinetic_energy": "O 72%, S 28%", "motion": "shifts HS₂O₇ groups"}, {"frequency_cm-1": 66, "symmetry": "Bu (⊥ b)", "relative_intensity": 0, "raman_active": false, "kinetic_energy": "O 48%, Pd 35%, S 16%"}, {"frequency_cm-1": 68, "symmetry": "Au (∥ b)", "relative_intensity": 0, "raman_active": false, "kinetic_energy": "O 67%, S 21%"}, {"frequency_cm-1": 68, "symmetry": "Ag", "relative_intensity": null, "raman_active": true, "kinetic_energy": "O 68%, S 32%", "motion": "shifts HS₂O₇ groups"}, {"frequency_cm-1": 77, "symmetry": "Bg", "relative_intensity": null, "raman_active": true, "kinetic_energy": "O 73%, S 27%"}, {"frequency_cm-1": 83, "symmetry": "Bu (⊥ b)", "relative_intensity": 0, "raman_active": false, "kinetic_energy": "O 70%, S 21%"}, {"frequency_cm-1": 91, "symmetry": "Au (∥ b)", "relative_intensity": 0, "raman_active": false, "kinetic_energy": "O 72%, S 18%"}, {"frequency_cm-1": 92, "symmetry": "Bu (⊥ b)", "relative_intensity": 0, "raman_active": false, "kinetic_energy": "O 51%, Pd 29%, S 19%"}, {"frequency_cm-1": 96, "symmetry": "Bg", "relative_intensity": null, "raman_active": true, "kinetic_energy": "O 77%, S 21%"}, {"frequency_cm-1": 98, "symmetry": "Ag", "relative_intensity": null, "raman_active": true, "kinetic_energy": "O 81%, S 18%"}, {"frequency_cm-1": 101, "symmetry": "Au (∥ b)", "relative_intensity": 0, "raman_active": false, "kinetic_energy": "O 57%, Pd 25%, S 17%"}, {"frequency_cm-1": 106, "symmetry": "Bu (⊥ b)", "relative_intensity": 0, "raman_active": false, "kinetic_energy": "O 67%, Pd 26%"}, {"frequency_cm-1": 109, "symmetry": "Bg", "relative_intensity": null, "raman_active": true, "kinetic_energy": "O 85%"}, {"frequency_cm-1": 112, "symmetry": "Ag", "relative_intensity": null, "raman_active": true, "kinetic_energy": "O 82%, S 18%"}, {"frequency_cm-1": 120, "symmetry": "Au (∥ b)", "relative_intensity": 0, "raman_active": false, "kinetic_energy": "Pd 47%, O 42%"}, {"frequency_cm-1": 129, "symmetry": "Bu (⊥ b)", "relative_intensity": 0, "raman_active": false, "kinetic_energy": "O 77%, Pd 18%"}, {"frequency_cm-1": 133, "symmetry": "Au (∥ b)", "relative_intensity": 0, "raman_active": false, "kinetic_energy": "O 59%, Pd 34%"}, {"frequency_cm-1": 154, "symmetry": "Au (∥ b)", "relative_intensity": 0, "raman_active": false, "kinetic_energy": "O 76%"}, {"frequency_cm-1": 157, "symmetry": "Bu (⊥ b)", "relative_intensity": 0, "raman_active": false, "kinetic_energy": "O 76%", "motion": "bends HS₂O₇ groups"}, {"frequency_cm-1": 158, "symmetry": "Ag", "relative_intensity": null, "raman_active": true, "kinetic_energy": "O 78%, S 22%"}, {"frequency_cm-1": 166, "symmetry": "Bg", "relative_intensity": null, "raman_active": true, "kinetic_energy": "O 70%, S 29%", "motion": "shifts HS₂O₇ groups"}, {"frequency_cm-1": 171, "symmetry": "Bg", "relative_intensity": null, "raman_active": true, "kinetic_energy": "O 77%, S 23%"}, {"frequency_cm-1": 177, "symmetry": "Ag", "relative_intensity": null, "raman_active": true, "kinetic_energy": "O 74%, S 25%", "motion": "shifts HS₂O₇ groups"}, {"frequency_cm-1": 184, "symmetry": "Bg", "relative_intensity": null, "raman_active": true, "kinetic_energy": "O 92%", "motion": "bends HS₂O₇ groups"}, {"frequency_cm-1": 186, "symmetry": "Bu (⊥ b)", "relative_intensity": 1, "raman_active": false, "kinetic_energy": "O 65%, Pd 22%"}, {"frequency_cm-1": 187, "symmetry": "Au (∥ b)", "relative_intensity": 0, "raman_active": false, "kinetic_energy": "O 73%"}, {"frequency_cm-1": 188, "symmetry": "Ag", "relative_intensity": null, "raman_active": true, "kinetic_energy": "O 87%", "motion": "bends HS₂O₇ groups"}, {"frequency_cm-1": 188, "symmetry": "Ag", "relative_intensity": null, "raman_active": true, "kinetic_energy": "O 86%"}, {"frequency_cm-1": 209, "symmetry": "Bg", "relative_intensity": null, "raman_active": true, "kinetic_energy": "O 90%", "motion": "turns HS₂O₇ groups"}, {"frequency_cm-1": 218, "symmetry": "Bg", "relative_intensity": null, "raman_active": true, "kinetic_energy": "O 85%", "motion": "turns HS₂O₇ groups"}, {"frequency_cm-1": 221, "symmetry": "Au (∥ b)", "relative_intensity": 0, "raman_active": false, "kinetic_energy": "O 62%, Pd 26%"}, {"frequency_cm-1": 222, "symmetry": "Bu (⊥ b)", "relative_intensity": 0, "raman_active": false, "kinetic_energy": "O 60%, Pd 29%"}, {"frequency_cm-1": 224, "symmetry": "Bu (⊥ b)", "relative_intensity": 0, "raman_active": false, "kinetic_energy": "O 56%, Pd 37%"}, {"frequency_cm-1": 225, "symmetry": "Au (∥ b)", "relative_intensity": 2, "raman_active": false, "kinetic_energy": "O 61%, Pd 30%"}, {"frequency_cm-1": 236, "symmetry": "Ag", "relative_intensity": null, "raman_active": true, "kinetic_energy": "O 91%", "motion": "turns HS₂O₇ groups"}, {"frequency_cm-1": 247, "symmetry": "Au (∥ b)", "relative_intensity": 0, "raman_active": false, "kinetic_energy": "O 69%, Pd 25%"}, {"frequency_cm-1": 260, "symmetry": "Bu (⊥ b)", "relative_intensity": 0, "raman_active": false, "kinetic_energy": "O 66%, Pd 28%"}, {"frequency_cm-1": 310, "symmetry": "Bg", "relative_intensity": null, "raman_active": true, "kinetic_energy": "O 90%", "motion": "bends HS₂O₇ groups"}, {"frequency_cm-1": 314, "symmetry": "Ag", "relative_intensity": null, "raman_active": true, "kinetic_energy": "O 90%", "motion": "bends HS₂O₇ groups"}, {"frequency_cm-1": 320, "symmetry": "Bg", "relative_intensity": null, "raman_active": true, "kinetic_energy": "O 87%", "motion": "bends HS₂O₇ groups"}, {"frequency_cm-1": 321, "symmetry": "Bu (⊥ b)", "relative_intensity": 0, "raman_active": false, "kinetic_energy": "O 87%", "motion": "bends HS₂O₇ groups"}, {"frequency_cm-1": 321, "symmetry": "Ag", "relative_intensity": null, "raman_active": true, "kinetic_energy": "O 86%", "motion": "bends HS₂O₇ groups"}, {"frequency_cm-1": 322, "symmetry": "Au (∥ b)", "relative_intensity": 0, "raman_active": false, "kinetic_energy": "O 86%", "motion": "bends HS₂O₇ groups"}, {"frequency_cm-1": 329, "symmetry": "Ag", "relative_intensity": null, "raman_active": true, "kinetic_energy": "O 89%", "motion": "bends HS₂O₇ groups"}, {"frequency_cm-1": 330, "symmetry": "Bg", "relative_intensity": null, "raman_active": true, "kinetic_energy": "O 86%", "motion": "bends HS₂O₇ groups"}, {"frequency_cm-1": 332, "symmetry": "Au (∥ b)", "relative_intensity": 0, "raman_active": false, "kinetic_energy": "O 86%", "motion": "bends HS₂O₇ groups"}, {"frequency_cm-1": 336, "symmetry": "Bu (⊥ b)", "relative_intensity": 0, "raman_active": false, "kinetic_energy": "O 87%", "motion": "bends HS₂O₇ groups"}, {"frequency_cm-1": 350, "symmetry": "Bu (⊥ b)", "relative_intensity": 1, "raman_active": false, "kinetic_energy": "O 82%, S 17%", "motion": "bends HS₂O₇ groups"}, {"frequency_cm-1": 350, "symmetry": "Au (∥ b)", "relative_intensity": 0, "raman_active": false, "kinetic_energy": "O 80%, S 18%", "motion": "bends HS₂O₇ groups"}, {"frequency_cm-1": 428, "symmetry": "Bg", "relative_intensity": null, "raman_active": true, "kinetic_energy": "O 99%", "motion": "bends HS₂O₇ groups"}, {"frequency_cm-1": 435, "symmetry": "Au (∥ b)", "relative_intensity": 0, "raman_active": false, "kinetic_energy": "O 97%", "motion": "bends HS₂O₇ groups"}, {"frequency_cm-1": 436, "symmetry": "Bu (⊥ b)", "relative_intensity": 0, "raman_active": false, "kinetic_energy": "O 98%", "motion": "bends HS₂O₇ groups"}, {"frequency_cm-1": 440, "symmetry": "Ag", "relative_intensity": null, "raman_active": true, "kinetic_energy": "O 98%", "motion": "bends HS₂O₇ groups"}, {"frequency_cm-1": 470, "symmetry": "Au (∥ b)", "relative_intensity": 0, "raman_active": false, "kinetic_energy": "O 81%", "motion": "bends HS₂O₇ groups"}, {"frequency_cm-1": 473, "symmetry": "Bu (⊥ b)", "relative_intensity": 0, "raman_active": false, "kinetic_energy": "O 83%", "motion": "bends HS₂O₇ groups"}, {"frequency_cm-1": 486, "symmetry": "Ag", "relative_intensity": null, "raman_active": true, "kinetic_energy": "O 78%, S 15%", "motion": "bends HS₂O₇ groups"}, {"frequency_cm-1": 488, "symmetry": "Bg", "relative_intensity": null, "raman_active": true, "kinetic_energy": "O 80%", "motion": "bends HS₂O₇ groups"}, {"frequency_cm-1": 505, "symmetry": "Bg", "relative_intensity": null, "raman_active": true, "kinetic_energy": "O 56%, S 43%", "motion": "bends HS₂O₇ groups"}, {"frequency_cm-1": 510, "symmetry": "Ag", "relative_intensity": null, "raman_active": true, "kinetic_energy": "O 59%, S 40%", "motion": "bends HS₂O₇ groups"}, {"frequency_cm-1": 519, "symmetry": "Bu (⊥ b)", "relative_intensity": 7, "raman_active": false, "kinetic_energy": "O 55%, S 44%", "motion": "bends HS₂O₇ groups"}, {"frequency_cm-1": 522, "symmetry": "Au (∥ b)", "relative_intensity": 8, "raman_active": false, "kinetic_energy": "O 59%, S 40%", "motion": "bends HS₂O₇ groups"}, {"frequency_cm-1": 542, "symmetry": "Ag", "relative_intensity": null, "raman_active": true, "kinetic_energy": "O 78%, S 21%", "motion": "bends HS₂O₇ groups"}, {"frequency_cm-1": 546, "symmetry": "Au (∥ b)", "relative_intensity": 0, "raman_active": false, "kinetic_energy": "O 71%, S 22%", "motion": "bends HS₂O₇ groups"}, {"frequency_cm-1": 547, "symmetry": "Bu (⊥ b)", "relative_intensity": 4, "raman_active": false, "kinetic_energy": "O 78%, S 19%", "motion": "bends HS₂O₇ groups"}, {"frequency_cm-1": 547, "symmetry": "Bg", "relative_intensity": null, "raman_active": true, "kinetic_energy": "O 80%, S 19%", "motion": "bends HS₂O₇ groups"}, {"frequency_cm-1": 548, "symmetry": "Ag", "relative_intensity": null, "raman_active": true, "kinetic_energy": "O 79%, S 20%", "motion": "bends HS₂O₇ groups"}, {"frequency_cm-1": 557, "symmetry": "Bg", "relative_intensity": null, "raman_active": true, "kinetic_energy": "O 79%, S 21%", "motion": "bends HS₂O₇ groups"}, {"frequency_cm-1": 562, "symmetry": "Bu (⊥ b)", "relative_intensity": 1, "raman_active": false, "kinetic_energy": "O 81%, S 16%", "motion": "bends HS₂O₇ groups"}, {"frequency_cm-1": 566, "symmetry": "Au (∥ b)", "relative_intensity": 0, "raman_active": false, "kinetic_energy": "O 80%, S 18%", "motion": "bends HS₂O₇ groups"}, {"frequency_cm-1": 571, "symmetry": "Ag", "relative_intensity": null, "raman_active": true, "kinetic_energy": "O 75%, S 21%", "motion": "bends HS₂O₇ groups"}, {"frequency_cm-1": 574, "symmetry": "Au (∥ b)", "relative_intensity": 0, "raman_active": false, "kinetic_energy": "O 79%, S 20%", "motion": "bends HS₂O₇ groups"}, {"frequency_cm-1": 577, "symmetry": "Bu (⊥ b)", "relative_intensity": 0, "raman_active": false, "kinetic_energy": "O 75%, S 23%", "motion": "bends HS₂O₇ groups"}, {"frequency_cm-1": 583, "symmetry": "Bg", "relative_intensity": null, "raman_active": true, "kinetic_energy": "O 79%, S 19%", "motion": "bends HS₂O₇ groups"}, {"frequency_cm-1": 634, "symmetry": "Ag", "relative_intensity": null, "raman_active": true, "kinetic_energy": "O 68%, S 31%", "motion": "bends HS₂O₇ groups"}, {"frequency_cm-1": 640, "symmetry": "Bg", "relative_intensity": null, "raman_active": true, "kinetic_energy": "O 71%, S 29%", "motion": "bends HS₂O₇ groups"}, {"frequency_cm-1": 640, "symmetry": "Bu (⊥ b)", "relative_intensity": 0, "raman_active": false, "kinetic_energy": "O 67%, S 32%", "motion": "bends HS₂O₇ groups"}, {"frequency_cm-1": 642, "symmetry": "Au (∥ b)", "relative_intensity": 0, "raman_active": false, "kinetic_energy": "O 67%, S 31%", "motion": "bends HS₂O₇ groups"}, {"frequency_cm-1": 661, "symmetry": "Bu (⊥ b)", "relative_intensity": 2, "raman_active": false, "kinetic_energy": "H 70%, O 24%", "motion": "bends HS₂O₇ groups"}, {"frequency_cm-1": 667, "symmetry": "Au (∥ b)", "relative_intensity": 0, "raman_active": false, "kinetic_energy": "H 56%, O 40%", "motion": "bends HS₂O₇ groups"}, {"frequency_cm-1": 686, "symmetry": "Ag", "relative_intensity": null, "raman_active": true, "kinetic_energy": "H 53%, O 42%", "motion": "bends HS₂O₇ groups"}, {"frequency_cm-1": 690, "symmetry": "Bg", "relative_intensity": null, "raman_active": true, "kinetic_energy": "H 66%, O 29%", "motion": "bends HS₂O₇ groups"}, {"frequency_cm-1": 711, "symmetry": "Au (∥ b)", "relative_intensity": 4, "raman_active": false, "kinetic_energy": "O 49%, S 27%, H 24%", "motion": "stretches S–O"}, {"frequency_cm-1": 716, "symmetry": "Bu (⊥ b)", "relative_intensity": 3, "raman_active": false, "kinetic_energy": "O 55%, H 23%, S 22%", "motion": "stretches S–O"}, {"frequency_cm-1": 719, "symmetry": "Ag", "relative_intensity": null, "raman_active": true, "kinetic_energy": "O 47%, H 34%, S 19%"}, {"frequency_cm-1": 727, "symmetry": "Bg", "relative_intensity": null, "raman_active": true, "kinetic_energy": "O 53%, H 25%, S 23%", "motion": "stretches S–O"}, {"frequency_cm-1": 765, "symmetry": "Bg", "relative_intensity": null, "raman_active": true, "kinetic_energy": "O 76%, S 20%", "motion": "stretches S–O"}, {"frequency_cm-1": 774, "symmetry": "Ag", "relative_intensity": null, "raman_active": true, "kinetic_energy": "O 76%, S 21%", "motion": "stretches S–O"}, {"frequency_cm-1": 775, "symmetry": "Bu (⊥ b)", "relative_intensity": 8, "raman_active": false, "kinetic_energy": "O 81%, S 18%", "motion": "stretches S–O"}, {"frequency_cm-1": 790, "symmetry": "Au (∥ b)", "relative_intensity": 13, "raman_active": false, "kinetic_energy": "O 74%, S 17%", "motion": "stretches S–O"}, {"frequency_cm-1": 958, "symmetry": "Ag", "relative_intensity": null, "raman_active": true, "kinetic_energy": "O 78%, S 21%", "motion": "stretches S–O"}, {"frequency_cm-1": 966, "symmetry": "Bg", "relative_intensity": null, "raman_active": true, "kinetic_energy": "O 81%, S 18%", "motion": "stretches S–O"}, {"frequency_cm-1": 967, "symmetry": "Bu (⊥ b)", "relative_intensity": 5, "raman_active": false, "kinetic_energy": "O 75%, S 24%", "motion": "stretches S–O"}, {"frequency_cm-1": 967, "symmetry": "Au (∥ b)", "relative_intensity": 3, "raman_active": false, "kinetic_energy": "O 77%, S 22%", "motion": "stretches S–O"}, {"frequency_cm-1": 1067, "symmetry": "Au (∥ b)", "relative_intensity": 2, "raman_active": false, "kinetic_energy": "O 89%", "motion": "stretches S–O symmetrically"}, {"frequency_cm-1": 1067, "symmetry": "Bu (⊥ b)", "relative_intensity": 4, "raman_active": false, "kinetic_energy": "O 90%", "motion": "stretches S–O symmetrically"}, {"frequency_cm-1": 1083, "symmetry": "Ag", "relative_intensity": null, "raman_active": true, "kinetic_energy": "O 87%", "motion": "stretches S–O"}, {"frequency_cm-1": 1087, "symmetry": "Bg", "relative_intensity": null, "raman_active": true, "kinetic_energy": "O 84%, S 15%", "motion": "stretches S–O"}, {"frequency_cm-1": 1152, "symmetry": "Bu (⊥ b)", "relative_intensity": 17, "raman_active": false, "kinetic_energy": "O 66%, S 25%", "motion": "stretches S–O"}, {"frequency_cm-1": 1159, "symmetry": "Ag", "relative_intensity": null, "raman_active": true, "kinetic_energy": "O 67%, S 23%", "motion": "stretches S–O"}, {"frequency_cm-1": 1164, "symmetry": "Au (∥ b)", "relative_intensity": 1, "raman_active": false, "kinetic_energy": "O 63%, S 26%", "motion": "stretches S–O"}, {"frequency_cm-1": 1173, "symmetry": "Bg", "relative_intensity": null, "raman_active": true, "kinetic_energy": "O 63%, S 27%", "motion": "stretches S–O"}, {"frequency_cm-1": 1209, "symmetry": "Bu (⊥ b)", "relative_intensity": 19, "raman_active": false, "kinetic_energy": "O 56%, S 44%", "motion": "stretches S–O antisymmetrically"}, {"frequency_cm-1": 1218, "symmetry": "Ag", "relative_intensity": null, "raman_active": true, "kinetic_energy": "O 56%, S 44%", "motion": "stretches S–O antisymmetrically"}, {"frequency_cm-1": 1220, "symmetry": "Au (∥ b)", "relative_intensity": 7, "raman_active": false, "kinetic_energy": "O 55%, S 44%", "motion": "stretches S–O antisymmetrically"}, {"frequency_cm-1": 1247, "symmetry": "Bu (⊥ b)", "relative_intensity": 4, "raman_active": false, "kinetic_energy": "H 50%, O 29%, S 21%", "motion": "bends HS₂O₇ groups"}, {"frequency_cm-1": 1254, "symmetry": "Au (∥ b)", "relative_intensity": 1, "raman_active": false, "kinetic_energy": "H 58%, O 26%, S 17%", "motion": "bends HS₂O₇ groups"}, {"frequency_cm-1": 1260, "symmetry": "Ag", "relative_intensity": null, "raman_active": true, "kinetic_energy": "H 76%, O 15%", "motion": "bends HS₂O₇ groups"}, {"frequency_cm-1": 1261, "symmetry": "Bg", "relative_intensity": null, "raman_active": true, "kinetic_energy": "H 72%, O 18%", "motion": "bends HS₂O₇ groups"}, {"frequency_cm-1": 1280, "symmetry": "Bg", "relative_intensity": null, "raman_active": true, "kinetic_energy": "O 57%, S 43%", "motion": "stretches S–O antisymmetrically"}, {"frequency_cm-1": 1283, "symmetry": "Bu (⊥ b)", "relative_intensity": 11, "raman_active": false, "kinetic_energy": "O 44%, S 33%, H 24%", "motion": "stretches S–O antisymmetrically"}, {"frequency_cm-1": 1285, "symmetry": "Au (∥ b)", "relative_intensity": 0, "raman_active": false, "kinetic_energy": "O 50%, S 38%", "motion": "stretches S–O antisymmetrically"}, {"frequency_cm-1": 1300, "symmetry": "Bg", "relative_intensity": null, "raman_active": true, "kinetic_energy": "O 55%, S 45%", "motion": "stretches S–O antisymmetrically"}, {"frequency_cm-1": 1309, "symmetry": "Ag", "relative_intensity": null, "raman_active": true, "kinetic_energy": "O 55%, S 43%", "motion": "stretches S–O antisymmetrically"}, {"frequency_cm-1": 1388, "symmetry": "Bu (⊥ b)", "relative_intensity": 8, "raman_active": false, "kinetic_energy": "O 50%, S 44%", "motion": "stretches S–O antisymmetrically"}, {"frequency_cm-1": 1394, "symmetry": "Au (∥ b)", "relative_intensity": 8, "raman_active": false, "kinetic_energy": "O 48%, S 43%", "motion": "stretches S–O antisymmetrically"}, {"frequency_cm-1": 1400, "symmetry": "Ag", "relative_intensity": null, "raman_active": true, "kinetic_energy": "O 52%, S 46%", "motion": "stretches S–O antisymmetrically"}, {"frequency_cm-1": 1402, "symmetry": "Bg", "relative_intensity": null, "raman_active": true, "kinetic_energy": "O 49%, S 42%", "motion": "stretches S–O antisymmetrically"}, {"frequency_cm-1": 2919, "symmetry": "Ag", "relative_intensity": null, "raman_active": true, "kinetic_energy": "H 93%", "motion": "stretches O–H"}, {"frequency_cm-1": 2922, "symmetry": "Bg", "relative_intensity": null, "raman_active": true, "kinetic_energy": "H 93%", "motion": "stretches O–H"}, {"frequency_cm-1": 2942, "symmetry": "Au (∥ b)", "relative_intensity": 1, "raman_active": false, "kinetic_energy": "H 93%", "motion": "stretches O–H"}, {"frequency_cm-1": 2958, "symmetry": "Bu (⊥ b)", "relative_intensity": 100, "raman_active": false, "kinetic_energy": "H 93%", "motion": "stretches O–H"}]}, "structure": {"cell": {"a": 9.184, "b": 6.803, "c": 9.066, "beta": 116.98}, "sites": [["Pd", "2a", 0, 0, 0], ["H", "4e", 0.4693, 0.2132, 0.5598], ["S", "4e", 0.2035, 0.6818, 0.8843], ["S", "4e", 0.274, 0.1355, 0.6145], ["O", "4e", 0.0686, 0.6873, 0.7188], ["O", "4e", 0.1457, 0.0033, 0.4651], ["O", "4e", 0.1667, 0.2375, 0.1479], ["O", "4e", 0.208, 0.6475, 0.4822], ["O", "4e", 0.3559, 0.2401, 0.0339], ["O", "4e", 0.3595, 0.6226, 0.898], ["O", "4e", 0.3842, 0.0133, 0.7437]], "relaxed_in": "r²SCAN+rVV10", "starting_structure": "a calculated one from the Materials Project"}, "ground_state": {"method": "r²SCAN+rVV10", "program": "dft", "energy_above_hull_meV_per_atom": 0, "magnetic_order": "ferromagnetic", "kind_of_order_is_decided_in_this_method": false}, "notes_on_the_results": {"notes": ["The Born charges, as means over directions and each element's atoms, are 2.48 for Pd, 0.97 for H, 3.70 for S and −1.37 for O. A line's dipole needn't follow from the mean Born charges, since their principal values run from 0.29 to 2.16 for H, from 2.75 to 4.29 for S and from −3.13 to −0.68 for O.", "A proton lies in a short hydrogen bond, which harmonic vibrations describe poorly.", "The remaining notes are on the crystal's structure and ground state.", "The magnetic order is undecided, since the lowest states are too close to rank with confidence."]}, "run_times": {"this_property": ["r²SCAN+rVV10 finite-difference Γ-point phonons with their ground state (42 atoms, 36 k-points, spin-polarised): 31 min on 16 vCPUs (Intel Xeon).", "r²SCAN+rVV10 single point with Berry-phase polarisation, 64 runs (42 atoms, 80 k-points, spin-polarised): 39 s to 3.0 min each on 16 vCPUs, summing to 94 min.", "HSE06 single point (42 atoms, 12 k-points, spin-polarised): 38 s on 16 vCPUs (AMD EPYC).", "HSE06 DFPT permittivity and Born charges with their ground state (42 atoms, 12 k-points, further k-points of its own for the field's response, spin-polarised): 15 min on 32 vCPUs (Intel Xeon).", "Together these used 41 vCPU-hours."]}}